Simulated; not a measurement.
{"formula": "Sn6AsTe3Se2", "space_group": "C2/m", "property": "Bader charges", "method": {"name": "r²SCAN+rVV10, with Bader's analysis of the density", "program": "our DFT code", "known_error": "In our tests on over 100 crystals, our DFT code's and VASP's mean charges of an element differed by 0.01 e in the median, and by about 0.3 e at most, in perchlorates, where our DFT code's match a calculation with all the electrons."}, "notes": ["A Bader charge is not an oxidation state: in a salt it's usually smaller, and in an alloy it also counts how the atoms share the space.", "Our own script averages the atoms' charges, and gives any maximum of the density on a bond between two like atoms of a non-metal or metalloid to those atoms.", "Electrons between the atoms, as in an electride, count as an atom's unless the density has a maximum there.", "The values leave out spin–orbit coupling."], "values": {"mean_charges_e": {"Sn": 0.76, "As": -0.85, "Te": -0.66, "Se": -0.87}, "mean_basin_volumes_Å3": {"Sn": 24.2, "As": 27.9, "Te": 35.9, "Se": 29.8}}, "structure": {"cell": {"a": 7.453, "b": 12.937, "c": 7.486, "beta": 109.33}, "sites": [["Sn", "4i", 0.2454, 0, 0.7668], ["Sn", "8j", 0.2379, 0.1614, 0.2281], ["As", "2a", 0, 0, 0], ["Te", "2d", 0, 0.5, 0.5], ["Te", "4h", 0, 0.1668, 0.5], ["Se", "4g", 0, 0.3321, 0]], "relaxed_in": "r²SCAN+rVV10", "starting_structure": "a calculated one from the Alexandria database"}, "ground_state": {"method": "r²SCAN+rVV10", "program": "our DFT code", "energy_above_hull_meV_per_atom": 35, "magnetic_order": "none"}, "run_times": {"this_property": ["Our DFT code, r²SCAN+rVV10 single point with Bader charges (12 atoms, 288 k-points): 54 s on 16 vCPUs (AMD EPYC)."]}}